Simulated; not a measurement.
{"formula": "RbLiGa2Br8", "space_group": "R-3", "property": "effective masses", "method": {"name": "r²SCAN+rVV10 without spin–orbit coupling or phonons, as the bare bands' conductivity masses, averaged over each edge's carriers at 300 K", "program": "The DFT code and BoltzTraP2 26.3.1", "known_error": "We have no test on bands as narrow as its holes', whose masses depend strongly on the functional, and whose real carriers often hop as small polarons, while in our tests the electrons' masses of 12 semiconductors were 8% off HSE06's."}, "notes": ["A carrier's mass is the harmonic mean over directions.", "The distance to the next band is the least at one k-point, among the states within 0.1 eV of the edge.", "Spin–orbit coupling splits a degenerate valence top, and can make the holes' density-of-states mass lighter.", "The remaining notes are on the crystal's structure and ground state.", "The gap of a halide in r²SCAN+rVV10 is typically 25 to 35% too narrow, by our tests."], "structure": {"cell": {"a": 6.618, "c": 28.29}, "sites": [["Rb", "3a", 0, 0, 0], ["Li", "3b", 0, 0, 0.5], ["Ga", "6c", 0, 0, 0.2484], ["Br", "6c", 0, 0, 0.3309], ["Br", "18f", -0.0079, 0.3337, 0.2236]], "relaxed_in": "r²SCAN+rVV10", "starting_structure": "a calculated one from the Alexandria database"}, "values": {"electron_mass_mₑ": 0.53, "electron_masses_by_direction_mₑ": {"in the ab plane": 0.47, "along c": 0.69}, "electron_density_of_states_mass_mₑ": 0.51, "effective_density_of_conduction_states_at_300_K_per_cm3": 9.1e+18, "conduction_bottom_at": "Γ", "distance_to_the_next_conduction_band_eV": 0.37, "hole_mass_mₑ": 5.7, "hole_masses_by_direction_mₑ": {"in the ab plane": 5.0, "along c": 7.6}, "hole_density_of_states_mass_mₑ": 13, "effective_density_of_valence_states_at_300_K_per_cm3": 1.2e+21, "valence_top_at": "Γ", "distance_to_the_next_valence_band_eV": 0.0}, "ground_state": {"method": "r²SCAN+rVV10", "program": "dft", "energy_above_hull_meV_per_atom": 1, "magnetic_order": "none"}, "notes_on_the_results": {"notes": ["Two bands meet at the valence top, to within 5 meV."]}, "run_times": {"this_property": ["r²SCAN+rVV10 single point with band energies, 6 runs (12 atoms, 32 k-points): from 7 s (bands at 255 k-points) to 12 s (bands at 320 k-points) on 16 vCPUs, summing to 58 s.", "r²SCAN+rVV10 single point with band energies (12 atoms, 32 k-points, bands at 1 k-point): 6 s on 4 vCPUs (Intel Xeon).", "BoltzTraP2, band interpolation and Boltzmann transport (12 atoms, 9 bands, 571 irreducible k-points): 26 s on 4 vCPUs (AMD EPYC).", "Together these used 18 vCPU-minutes."]}}